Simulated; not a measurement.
{"formula": "SrPtRhO6", "space_group": "P312", "property": "refractive index and optical absorption", "method": {"name": "r²SCAN by independent particles, moved to HSE06's gap, without excitons, local fields, phonons or spin–orbit coupling", "program": "dft", "known_error": "We have no test on magnets, and in our tests on 54 other crystals with direct gaps over 1.2 eV, it missed the refractive index measured below the gap by 3% on average."}, "notes": ["Spin–orbit coupling, which is left out, may change the gap and this spectrum.", "The onsets share the error of HSE06's gap. In our one test on a magnet of a 4d or 5d metal HSE06's gap was about 2 eV wider than the measured one, and in 44 magnetic insulators of 3d metals it missed by 0.7 eV on average.", "The remaining notes are on the crystal's structure and ground state.", "The ground state's two gaps alone don't show whether spin–orbit coupling has inverted the bands.", "The magnetic orders were compared without spin–orbit coupling, which is strong on Rh, and can change which is lowest.", "r²SCAN can choose the wrong magnetic order, or give one to a crystal that really has none."], "caution": "Some of these results are doubtful; see the notes after them.", "structure": {"cell": {"a": 5.207, "c": 5.342}, "sites": [["Sr", "1a", 0, 0, 0], ["Pt", "1d", "1/3", "2/3", 0.5], ["Rh", "1f", "2/3", "1/3", 0.5], ["O", "6l", 0.3732, 0.004, 0.3004]], "relaxed_in": "r²SCAN", "starting_structure": "a calculated one from the Alexandria database"}, "values": {"refractive_index_at_long_wavelengths": 3.69, "electronic_permittivity": 13.6, "refractive_index_at_589_nm": 2.08, "refractive_index_at_589_nm_by_polarisation": {"across c": 1.91, "along c": 2.38}, "birefringence_at_long_wavelengths": 1.291, "birefringence_at_589_nm": 0.463, "abbe_number": null, "onset_of_direct_absorption_at_1_per_μm_eV": 0.7, "onset_above_band_gap_eV": 0.13, "onset_of_direct_absorption_at_10_per_μm_eV": 0.92, "direct_absorption_at_589_nm_per_μm": 7.7, "efficiency_of_an_ideal_solar_cell_0.5_μm_thick_by_direct_absorption_percent": 16.7}, "ground_state": {"method": "r²SCAN", "program": "dft", "energy_above_hull_meV_per_atom": 47, "magnetic_order": "antiferromagnetic"}, "notes_on_the_results": {"notes": ["Every transition is moved up by 0.50 eV, which makes the least direct gap 0.70 eV, as in HSE06. The band gap in HSE06 is 0.57 eV, and without phonons nothing is absorbed between the two.", "The transition across r²SCAN's least direct gap is forbidden or nearly so: its Kane energy 2|p|²/m is under 0.01 eV. No transition at that point up to 3.0 eV higher has a mean Kane energy of 1 eV.", "The polarisations' onsets lie close together: their spread, from where one reaches 1 per μm to where all do, is 0.02 eV.", "Up to 8 eV, the mean ε₂, smoothed, has peaks of 25 at 1.2 eV, 2.3 at 2.2 eV, 3.3 at 3.8 eV and 13 at 6.4 eV.", "Light of 589 nm lies above the direct gap, so the index there is the real part of a complex one, which we haven't tested and which can change fast with the wavelength. The mean index rises by 1.0204 from 656 to 486 nm, for an Abbe number of 1.1, which doesn't count, since the crystal absorbs at or near those wavelengths.", "Sunlight (AM1.5G) offers 63.9 mA/cm² above the band gap of 0.57 eV, of which a film 500 nm thick on a mirror, with no reflection at its front, absorbs 60.5 by direct transitions. With only the radiative loss of a perfect absorber with that gap, a film's efficiency would be 16.7%. That is as uncertain as the absorption near the edge.", "The shift exceeds the gap that it corrects, so the strength of the absorption near the edge is uncertain. Where that absorption is strong, the index is uncertain too, even at long wavelengths. In a magnet one shift for all transitions is crude, and those within an ion's own shell, which colour many such crystals, are missing. If p, d or f levels of Pt form a band edge, spin–orbit coupling mixes them, which can brighten a weak or forbidden transition, though not one that parity forbids.", "HSE06 can hold up moments and open a false gap in a compound of a 4d or 5d metal that is really a metal, as many ruthenates and molybdates are.", "The remaining notes are on the crystal's structure and ground state.", "Without a U, the gap in r²SCAN of a compound with moments on an open d shell can be several times too narrow."]}, "run_times": {"this_property": ["HSE06 single point with band energies, 2 runs (18 atoms, 32 k-points, spin-polarised): 68 s (bands at 4 k-points) and 2.2 min (bands at 20 k-points) on 16 vCPUs (AMD EPYC).", "PBEsol+U single point, 7 runs (18 atoms, 12 k-points, spin-polarised): 9 to 11 s each on 4 vCPUs (AMD EPYC), summing to 69 s.", "PBEsol+U search for the lowest filling of the orbitals (18 atoms, 12 k-points, spin-polarised, light settings): 52 s on 4 vCPUs (AMD EPYC).", "HSE06 single point with band energies (18 atoms, 32 k-points, bands at 4 k-points, spin-polarised): 2.6 min on 16 vCPUs (AMD EPYC).", "r²SCAN single point with independent-particle optics, 2 runs (18 atoms, 500 k-points, spin-polarised): 39 s (1 k-point for the optics, 52 empty bands) and 14 min (85 empty bands) on 16 vCPUs (AMD EPYC).", "Together these used 5.6 vCPU-hours."]}}